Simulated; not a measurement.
{"formula": "Mg2NbVO6", "space_group": "R3", "property": "surface energy and band edges", "of": {"face": "(1 0 -1 4)", "terminations": ["half a plane of O, with 2 O at 0.92 Å and NbV at 1.15 Å beneath it as cut", "half a plane of O, with 2 O at 0.74 Å and 2 Mg at 1.14 Å beneath it as cut"]}, "method": {"name": "r²SCAN+U (U = 1 eV on V) on a slab", "program": "dft"}, "notes": ["The cut leaves half of one plane on each side, and a face that ends in a whole plane can have very different values.", "The slab's two sides differ, so its energy and stress are their means, and any pair of numbers is in the order of the terminations.", "In the slab, the orbitals that have a U started from the crystal's own filling. The free atoms were slightly shaken. The outer ions' other fillings weren't searched, and one may lie lower.", "The slab is bare and stoichiometric. A learned potential (PET-OMat) chose its cut and starting positions, from which r²SCAN+U relaxed it, with its middle held.", "The remaining notes are on the crystal's structure and ground state.", "In our tests on oxides, the gap in r²SCAN with a U missed measured ones by 0.5 eV on average, and was about as often too wide as too narrow.", "r²SCAN+U can choose the wrong magnetic order, or give one to a crystal that really has none."], "caution": "Some of these results are doubtful; see the notes after them.", "structure": {"cell": {"a": 5.138, "c": 13.877}, "sites": [["Mg", "3a", 0, 0, 0], ["Mg", "3a", 0, 0, 0.4945], ["Nb", "3a", 0, 0, 0.2069], ["V", "3a", 0, 0, 0.7071], ["O", "9b", 0.0396, 0.3485, 0.2728], ["O", "9b", 0.042, 0.6856, 0.7743]], "relaxed_in": "r²SCAN+U (U = 1 eV on V)", "starting_structure": "a calculated one from the Alexandria database", "slab": {"atoms": 80, "thickness_A": 10.9, "surface_cell": {"a": 9.11, "b": 9.11, "gamma": 111.3}}}, "values": {"mean_surface_energy_J_per_m2": null, "ionisation_energy_eV": null, "electron_affinity_eV": null}, "ground_state": {"method": "r²SCAN+U", "program": "dft", "energy_above_hull_meV_per_atom": 39, "magnetic_order": "antiferromagnetic"}, "notes_on_the_results": {"notes": ["The slab, or the cell that it's set against, may not have kept the crystal's state of spins and orbitals, since the slab has under a quarter of that cell's gap. So its figures are unreliable, and none is given as a value.", "The cut breaks 10.3 Mg–O (2.01 to 2.21 Å), 5.2 Nb–O (1.93 to 2.07 Å) and 5.2 V–O (1.97 to 2.11 Å) bonds per nm², for the two new faces together."], "on_the_method": {"known_error": "None applies, since it gives no value."}}, "run_times": {"this_property": ["The learned potential PET-OMat, first guess at the structure, which DFT may not use (20 atoms): 11 s on 4 vCPUs (AMD EPYC).", "The learned potential PET-OMat, screening and relaxations of candidate slabs, 7 runs: from 11 s (at most 96 atoms) to 6.2 min (at most 200 atoms, 6 faces) on 16 vCPUs, summing to 23 min.", "r²SCAN+U single point, 28 runs (spin-polarised): from 13 s (20 atoms, 72 k-points) to 41 min (100 atoms, 60 k-points, cell with vacuum) on 16 vCPUs, summing to 3.6 h.", "r²SCAN+U single point, 2 runs (160 atoms, 36 k-points, spin-polarised, cell with vacuum): 49 min each on 32 vCPUs (Intel Xeon).", "r²SCAN+U single point, out of memory (100 atoms, 77 k-points, spin-polarised, cell with vacuum): 32 s on 32 vCPUs (AMD EPYC).", "r²SCAN+U relaxation in a fixed cell, 7 runs (spin-polarised): from 55 s (20 atoms, 66 k-points, 5 steps) to 33 min (160 atoms, 9 k-points, cell with vacuum, 11 steps) on 16 vCPUs, summing to 63 min.", "r²SCAN+U single point with band energies (160 atoms, 12 k-points, bands at 14 k-points, spin-polarised, cell with vacuum): 15 min on 16 vCPUs (Intel Xeon).", "r²SCAN+U single point with band energies (20 atoms, 32 k-points, bands at 1 k-point, spin-polarised): 43 s on 4 vCPUs (Intel Xeon).", "HSE06 single point with band energies (20 atoms, 32 k-points, bands at 5 k-points, spin-polarised): 1.7 min on 16 vCPUs (AMD EPYC).", "Together these used 137 vCPU-hours.", "These runs were for 7 cuts of its faces together."]}}